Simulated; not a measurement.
{"formula": "Eu(SeO3)Cl", "space_group": "Pnma", "property": "lattice thermal conductivity", "of": {"temperature_K": 600}, "method": {"name": "the phonons' Boltzmann equation with three-phonon, four-phonon and isotope scattering but none by spins, and wave-like tunnelling between branches, on forces from r²SCAN", "program": "The DFT code, phono3py 4.13 and FourPhonon 1.3, with our own scripts for the force constants", "known_error": "In our tests near 300 K, some in PBEsol, crystals that were too anharmonic for this method or had imaginary modes came out at 0.3 to 4 times the measured value."}, "notes": ["The crystal is taken as perfectly ordered, and any mixing of its elements on one kind of site, as in a solid solution, would usually lower the conductivity, and greatly if their masses differ widely.", "An element's sites are numbered in the order in which the structure lists them.", "Wavevectors q are in the reciprocal axes of the conventional cell.", "The remaining notes are on the crystal's structure and ground state.", "r²SCAN puts Eu's filled 4f levels too high, which narrows the gap of a compound of divalent Eu or closes it, and its volume can be 5% too small. It also binds trivalent Eu too weakly, by about 0.6 eV for each Eu atom beyond its usual error, in our test against measurement.", "Beside the open 4f shell of trivalent Ce, Eu or Yb, the gap in r²SCAN usually opens at the 4f levels, and was 4 to 8 times too narrow in our tests on five oxides.", "r²SCAN can choose the wrong magnetic order, or give one to a crystal that really has none."], "caution": "Some of these results are doubtful; see the notes after them.", "values": {"conductivity_W_per_m_K": null}, "structure": {"cell": {"a": 7.311, "b": 7.104, "c": 8.96}, "sites": [["Eu", "4c", 0.1107, 0.25, 0.0402], ["Se", "4c", 0.2139, 0.25, 0.6345], ["Cl", "4c", 0.453, 0.25, 0.1794], ["O", "4c", 0.2567, 0.25, 0.8186], ["O", "8d", 0.1422, 0.5754, 0.0715]], "relaxed_in": "r²SCAN", "starting_structure": "a calculated one from the Materials Project"}, "ground_state": {"method": "r²SCAN", "program": "dft", "energy_above_hull_meV_per_atom": 0, "magnetic_order": "antiferromagnetic", "kind_of_order_is_decided_in_this_method": false}, "notes_on_the_results": {"notes": ["The conductivity isn't settled, since at 600 K the calculated widths of its phonons are on average 16.7% of their frequencies, counting none as over 100%, and we trust this perturbation theory only up to 8%. Without four-phonon scattering, whose calculated rates are unsure once they are so high, the mean width would be 6.1%. The fitted force constants give no imaginary phonon.", "The solution itself came to 0.75 W/(m K), as a mean over directions. That and the figures below may be far off, and count as no values. In our tests, crystals that were too anharmonic mostly came out at 0.4 to 0.9 times their measured conductivities, but CuI at 4 times. The force constants were fitted to the forces in 30 randomly displaced supercells, with Born charges found by perturbation theory with PBEsol+U, on the crystal as relaxed in that, with a U of 8.8 eV on Eu.", "By direction, the solution came to 0.45 W/(m K) along a, 0.97 along b and 0.82 along c.", "The forces are those of the antiferromagnetic state that was calculated, at 0 K. Its spins then have less symmetry than the crystal, so the fit averages the force constants over their domains, and misses the harmonic forces by 0.4%. Heat that the spins carry is left out, and so is their scattering of phonons. That scattering would lower the lattice's part, above all where the spins are disordered. In our test at 300 K, MnF₂, MnO and MnTe, and NiO and Fe₂O₃ with a U, came out at 0.7 to 1.4 times their measured conductivities, but Cr₂O₃ at 3.4 times.", "The heat capacity is 2.01 MJ/(m³ K). In displacements as large as classical thermal motion's, the cubic forces are 24% of the harmonic ones. The strongest bonds set that figure, which says little of a loosely held atom. Over all the modes, most of which carry little heat, the phonons' widths are on average 16.7% of their frequencies, and would be 6.1% without four-phonon scattering. Four-phonon collisions make 47% of the scattering of those that carry the heat.", "Half of the heat is carried by phonons below 37 cm⁻¹, and nine tenths below 172, in a spectrum that reaches 858 and whose widest gap runs from 502 to 636. Half is carried by free paths of over 3.7 nm, in modes that hold 0.98% of the heat capacity. Half is carried by phonons that are faster than 2.1 km/s, and half by those that live longer than 1.4 ps. These medians follow whichever modes still carry the heat, so more scattering can raise them. Those figures are of the mean over directions. In the worst one, half of the heat is carried by modes that hold 0.30% of the heat capacity, and the carriers' velocities have a median component that way of 1.6 km/s, and their lifetimes a median of 2.0 ps. In the best, those are 0.66%, 2.6 km/s and 0.90 ps.", "By frequency, in steps of 50 cm⁻¹ from zero, the shares of the heat are 69, 11, 8, 4, 2, 1, 0, 0, 0 and 2%, with 4% above 500. By branch, counted from the lowest at each wavevector, the first 6 carry 15, 29, 18, 8, 1 and 1%, and the other 66 together 30%.", "These are the 8 modes with the largest shares of the heat on this mesh of 245 wavevectors, each with its number of equivalent wavevectors, its frequency, speed and lifetime, and their joint share: branch 3 at q = (0, 1/7, 0), ×2, 36 cm⁻¹, 5.0 km/s, 4.1 ps, 3.8%; branch 2 at q = (1/7, 1/7, 1/5), ×8, 35 cm⁻¹, 3.5 km/s, 2.6 ps, 3.7%; branch 3 at q = (1/7, 1/7, 0), ×4, 37 cm⁻¹, 4.9 km/s, 2.5 ps, 3.7%; branch 2 at q = (1/7, 0, 1/5), ×4, 16 cm⁻¹, 2.1 km/s, 9.8 ps, 2.9%; branch 4 at q = (0, 0, 1/5), ×2, 34 cm⁻¹, 4.2 km/s, 3.7 ps, 2.8%; branch 2 at q = (1/7, 0, 0), ×2, 16 cm⁻¹, 2.4 km/s, 14 ps, 2.7%; branch 1 at q = (1/7, 1/7, 1/5), ×8, 17 cm⁻¹, 1.9 km/s, 6.1 ps, 2.6%; branch 2 at q = (0, 0, 1/5), ×2, 18 cm⁻¹, 2.5 km/s, 8.6 ps, 2.2%. The modes nearest Γ also stand for the longer waves that the mesh misses, so their shares, and those of the lowest frequencies, depend on the mesh. The four-phonon rates are sampled at random, so the lifetime and share of a mode that is scattered mostly that way can be far off.", "It would be 64% higher without four-phonon scattering, the same with one isotope of each element, and the same by relaxation times, which treat every collision as resisting the flow. Tunnelling between modes gives 52% of it, or 0.39 W/(m K), which is left out of the shares of the heat above. Our own correction for the longest sound waves, which phono3py's mesh samples poorly, gives 7% of the conductivity. In grains of 100 nm, whose walls scatter every phonon, it is 0.72 W/(m K), or 96% as much. That includes 0.39 W/(m K) of tunnelling, which was calculated again with the walls' scattering added to the modes' widths. Of the heat in those grains, tunnelling aside, half is carried below 38 cm⁻¹ and nine tenths below 196, and the lowest three branches carry 59%. With tunnelling, the conductivity within such a grain is 0.43 W/(m K) along a, 0.94 along b and 0.79 along c. Tunnelling isn't calculated again for the mean values without four-phonon scattering and with one isotope of each element, but is held at 0.39 W/(m K).", "By the fitted force constants, the lowest optical mode at Γ is 27 cm⁻¹, moving the atoms mostly along b, with 35% of its kinetic energy on Eu, 32% on Se, 20% on Cl and 13% on O (12% on O2); and the lowest mode of the waves that double the cell, at q = (1/2, 0, 0), is 19 cm⁻¹, moving the atoms mostly along b, with 44% of its kinetic energy on Eu, 25% on Se, 17% on Cl and 14% on O (12% on O2). Under 40 cm⁻¹ the fit can be off by tens of cm⁻¹, and can hide a weak instability. A mode can be low because its atoms are heavy, so these shares needn't show which atom is held most loosely.", "At 600 K its phonons are strongly damped. Heat then also shifts their frequencies, which is left out, and can change the value by a third or more.", "A separate calculation of its harmonic spectrum, by frozen waves, found no imaginary mode at its own wavevectors.", "The remaining notes are on the crystal's structure and ground state.", "Its Eu has a moment of about 6 μB, which marks it as trivalent, or nearly so. The real trivalent ion has no moment in its ground state, since its orbital moment, which is left out here, cancels its spin. r²SCAN also puts its one empty majority-spin 4f level at or just above the Fermi level, which closes any real gap or makes it far too narrow.", "The magnetic order is undecided, since the states that were compared may fill their orbitals differently.", "In its magnetic order, a distortion strains the crystal by up to 0.4% and shifts atoms by up to 0.03 Å, which is averaged out in the structure that is given."]}, "run_times": {"this_property": ["Drawing of randomly displaced supercells: 3 s on 4 vCPUs (AMD EPYC).", "r²SCAN single point, 30 runs (spin-polarised): from 3.9 min (144 atoms, 2×2×2 k-mesh) to 22 min (240 atoms, 2×2×2 k-mesh) on 16 vCPUs, summing to 6.1 h.", "r²SCAN single point, 4 runs (spin-polarised): from 13 min (192 atoms, 16 k-points) to 28 min (240 atoms, 12 k-points) on 32 vCPUs (Intel Xeon), summing to 93 min.", "PBEsol+U single point, 3 runs (48 atoms, spin-polarised): from 21 s (12 k-points) to 47 s (48 k-points) on 16 vCPUs (AMD EPYC), summing to 1.8 min.", "PBEsol+U search for the lowest filling of the orbitals (48 atoms, 4 k-points, spin-polarised, light settings): 3.4 min on 16 vCPUs (AMD EPYC).", "PBEsol+U relaxation (48 atoms, 12 k-points, spin-polarised, 7 steps): 47 s on 16 vCPUs (AMD EPYC).", "PBEsol+U single point with band energies, 3 runs (48 atoms, 48 k-points, spin-polarised): from 41 s (bands at 11 k-points) to 98 s (bands at 56 k-points) on 16 vCPUs (AMD EPYC), summing to 3.4 min.", "PBEsol+U DFPT permittivity and Born charges with their ground state (48 atoms, 16 k-points, 16-point k-mesh for the field's response in a reduced basis, spin-polarised): 19 min on 32 vCPUs (AMD EPYC).", "phono3py and FourPhonon, phonon Boltzmann transport with three-phonon scattering and randomly sampled four-phonon processes, after a fit of force constants to given forces (24 atoms, 245 three-phonon q-points): 5.9 min on 16 vCPUs (Intel Xeon).", "Together these used 161 vCPU-hours."]}}